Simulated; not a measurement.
{"formula": "SrCaSeS", "space_group": "R3m", "property": "refractive index and optical absorption", "method": {"name": "r²SCAN+rVV10 by independent particles, moved to HSE06's gap, without excitons, local fields, phonons or spin–orbit coupling", "program": "dft", "known_error": "In our tests on 54 crystals with direct gaps over 1.2 eV, it missed the refractive index measured below the gap by 3% on average, while Abbe numbers were about a quarter too high, and absorption near the edge was often only half the measured."}, "notes": ["The onsets share the error of HSE06's gap. In our tests on 150 semiconductors to which it gave 1 to 4 eV, HSE06 missed the measured gap by 0.3 eV on average, and was up to about 1 eV too narrow in ionic ones.", "Coordinates of k are in the reciprocal axes of the conventional cell.", "The remaining notes are on the crystal's structure and ground state.", "The gap in r²SCAN+rVV10 is typically 20 to 30% too narrow, by our tests."], "caution": "Some of these results are doubtful; see the notes after them.", "structure": {"cell": {"a": 4.212, "c": 20.676}, "sites": [["Sr", "3a", 0, 0, 0], ["Ca", "3a", 0, 0, 0.4944], ["Se", "3a", 0, 0, 0.2425], ["S", "3a", 0, 0, 0.7513]], "relaxed_in": "r²SCAN+rVV10", "starting_structure": "a calculated one from the Alexandria database"}, "values": {"refractive_index_at_long_wavelengths": 2.16, "electronic_permittivity": 4.67, "refractive_index_at_589_nm": 2.25, "birefringence_at_long_wavelengths": 0.003, "birefringence_at_589_nm": 0.004, "abbe_number": 17, "onset_of_direct_absorption_at_1_per_μm_eV": 3.85, "onset_above_band_gap_eV": 0.75, "onset_of_direct_absorption_at_10_per_μm_eV": 3.99, "direct_absorption_at_589_nm_per_μm": 0, "efficiency_of_an_ideal_solar_cell_0.5_μm_thick_by_direct_absorption_percent": 0.1}, "ground_state": {"method": "r²SCAN+rVV10", "program": "dft", "energy_above_hull_meV_per_atom": 30, "magnetic_order": "none"}, "notes_on_the_results": {"notes": ["Every transition is moved up by 0.59 eV, which makes the least direct gap 3.85 eV, as in HSE06. The band gap in HSE06 is 3.10 eV, and without phonons nothing is absorbed between the two.", "The transition across r²SCAN+rVV10's least direct gap, at the zone-boundary point k = (0, 0.5, 1), is allowed: its Kane energy 2|p|²/m is 1.86 eV, as a mean over polarisations (2.8 across c and 0.00 along c). Another strong transition lies only 0.07 eV higher, and isn't counted.", "The polarisations' onsets lie close together: their spread, from where one reaches 1 per μm to where all do, is 0.06 eV.", "Up to 11 eV, the mean ε₂, smoothed, has a peak of 7.0 at 7.2 eV.", "Sunlight (AM1.5G) offers 1.4 mA/cm² above the band gap of 3.10 eV, of which a film 500 nm thick on a mirror, with no reflection at its front, absorbs 0.0 by direct transitions. With only the radiative loss of a perfect absorber with that gap, a film's efficiency would be 0.1%. With so indirect a gap a real film also absorbs with a phonon's help, as silicon does, and could be far more efficient.", "Spin–orbit coupling, which is left out, narrows the least direct gap by 0.08 eV, and may move the onsets by as much."]}, "run_times": {"this_property": ["HSE06 single point with band energies (4 atoms, 108 k-points, bands at 1 k-point): 15 s on 16 vCPUs (AMD EPYC).", "r²SCAN+rVV10 single point with independent-particle optics, 2 runs (4 atoms, 196 k-points): 14 s (1 k-point for the optics, 20 empty bands) and 3.7 min (30 empty bands) on 4 vCPUs (AMD EPYC).", "Together these used 20 vCPU-minutes."]}}